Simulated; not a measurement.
{"formula": "CsTlPdBr4", "space_group": "Pmmm", "property": "orbital make-up of the electronic states", "method": {"name": "r²SCAN+rVV10, with Löwdin's projections of the states", "program": "our DFT code", "known_error": "In our tests on 61 crystals, our DFT code and VASP agreed within 0.05 eV on a centre and 1 point on a share nine times in ten, but another choice of orbitals often changes a share by 10 to 60% of itself, and typically moves a centre by 0.1 eV, or by 0.3 for an early metal's d and 0.7 for a metal's p."}, "notes": ["Our DFT code projects the states on free atoms' orbitals, made orthogonal by Löwdin's method, and our own script averages over energy, so counts and shares are approximate.", "A shell's centre is the mean energy of the middle 80% of its filled states, over all its element's atoms, and its marks are the means around their 10% and 90% points. Its count includes its share of the bonds, so a formally empty shell has one too.", "Energies are from the valence-band top, and states are counted down to −12 eV, or −17 for Cs 5p, Tl 6s, Tl 6p and Br 4p. A shell may have gaps between its marks, so its centre is a mean and needn't be a level. Weight in a distant band can pull a mark far out, and the centre too.", "The shares of the highest filled and the lowest empty state are means over any states that are degenerate with them. Those within 0.3 eV can differ, since a flatter band nearby can outweigh that state.", "The rest of the states lies in shells that aren't named, such as most elements' outer s, or in no orbital, as between the atoms. Most metals' empty p shells aren't projected on, so their neighbours' counts and shares take in part of that weight.", "The empty d shell of Cs isn't projected on, so the other atoms' shares take in part of that weight.", "These states are calculated without spin–orbit coupling, which would split Br 4p, Cs 5p and Tl 6p.", "The remaining notes are on the crystal's structure and ground state.", "In our tests on compounds of Rh, Ir, Pd, Pt or Au with oxygen or a halogen, the gap in r²SCAN+rVV10 was typically 30 to 50% narrower than HSE06's, which may itself be too wide."], "values": {"filled_shells": {"Cs 5p": {"electrons_per_atom": 6.0, "centre_eV": -7.07, "lower_mark_eV": -7.2, "upper_mark_eV": -6.8}, "Tl 6s": {"electrons_per_atom": 2.0, "centre_eV": -3.43, "lower_mark_eV": -4.7, "upper_mark_eV": -0.5}, "Tl 6p": {"electrons_per_atom": 0.8, "centre_eV": null, "lower_mark_eV": null, "upper_mark_eV": -0.7}, "Pd 4d": {"electrons_per_atom": 8.9, "centre_eV": -1.55, "lower_mark_eV": -3.9, "upper_mark_eV": -0.2}, "Br 4p": {"electrons_per_atom": 5.4, "centre_eV": -1.95, "lower_mark_eV": -3.9, "upper_mark_eV": -0.5}}, "shares_within_0.3_eV_of_the_valence_band_top_percent": {"Br 4p": 46, "Pd 4d": 46, "Tl 6s": 5, "Tl 6p": 1, "the rest": 2}, "shares_within_0.3_eV_of_the_conduction_band_bottom_percent": {"Br 4p": 49, "Pd 4d": 42, "Tl 6p": 2, "the rest": 6}, "shares_of_the_highest_filled_state_percent": {"Br 4p": 54, "Pd 4d": 33, "Tl 6s": 11, "the rest": 2}, "shares_of_the_lowest_empty_state_percent": {"Br 4p": 45, "Pd 4d": 43, "Tl 6p": 4, "the rest": 8}}, "structure": {"cell": {"a": 4.473, "b": 7.353, "c": 7.883}, "sites": [["Cs", "1a", 0, 0, 0], ["Tl", "1g", 0, 0.5, 0.5], ["Pd", "1d", 0.5, 0, 0.5], ["Br", "4v", 0.5, 0.2386, 0.282]], "relaxed_in": "r²SCAN+rVV10", "starting_structure": "a calculated one from the Open Quantum Materials Database"}, "ground_state": {"method": "r²SCAN+rVV10", "program": "our DFT code", "energy_above_hull_meV_per_atom": 36, "magnetic_order": "none"}, "notes_on_the_results": {"notes": ["Part of Tl 6p lies far down, among the s bands, which pull its lower mark down to −14.3 eV, and can pull its centre too, which comes out at −4.17 eV, so neither is given as a value.", "The highest energy at which Cs 5p holds most of the states is −6.85 eV, and the next band begins 1.95 eV above that."]}, "run_times": {"this_property": ["Our DFT code, r²SCAN+rVV10 single point with density of states (7 atoms, 96 k-points, 728-point k-mesh for the density of states): 46 s on 16 vCPUs (Intel Xeon)."]}}